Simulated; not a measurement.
{"formula": "Fe2O3", "space_group": "Pna2_1", "property": "phonon spectrum", "method": {"name": "harmonic phonons by finite displacements in r²SCAN+U", "program": "The DFT code for the forces and phonopy 4.13 for the interpolation, with our own scripts for the force constants and sums", "known_error": "In our tests of r²SCAN on magnetic insulators, mostly with a U, the highest optical frequency at Γ, without any longitudinal shift, was typically 1% from the measured one and at worst 35% (17 crystals), and the entropy, which lacks the spins' part, up to 22% too low (4)."}, "notes": ["The force constants are from frozen waves at 8 distinct wavevectors, on a superlattice that is at least 10 Å across.", "The LO–TO splitting is from Born charges and ε∞ found by perturbation theory with PBEsol+U, on the crystal as relaxed in PBEsol+U, with a U of 3.5 eV on Fe, so the longitudinal modes and the highest frequency are less sure than the rest.", "The sums over the modes are given whether or not the crystal survives to each temperature, and leave out anharmonicity, thermal expansion and the spins' part.", "The forces are those of its calculated ferrimagnetic order at 0 K.", "An instability between the calculated wavevectors could be missed, as could a weak one to a uniform strain.", "The Debye temperature is that of a Debye spectrum with the same mean frequency, and can lie far from the usual one, which rests on the sound waves.", "The dispersion's lines are in the reciprocal axes of the conventional cell, and run from Γ up to the wave that doubles the primitive cell. A point with * is interpolated, which is least sure for the lowest branches, and can make a real mode imaginary. At ζ = 0 the longitudinal modes have their shift for that direction. Only the lowest and the highest modes are listed, and … stands for the rest.", "Wavevectors q are in the reciprocal axes of the conventional cell.", "The remaining notes are on the crystal's structure and ground state.", "A real form can lie above another if it is made at high pressure or temperature. DFT can also misrank two forms, as r²SCAN puts rutile above anatase, and hcp Co above bcc.", "In our tests on oxides, the gap in r²SCAN with a U missed measured ones by 0.5 eV on average, and was about as often too wide as too narrow.", "r²SCAN+U can choose the wrong magnetic order, or give one to a crystal that really has none."], "caution": "The crystal's structure or ground state is in some doubt; see the notes after the results.", "structure": {"cell": {"a": 5.096, "b": 8.803, "c": 9.523}, "sites": [["Fe", "4a", 0.185, 0.1493, 0], ["Fe", "4a", 0.1841, 0.4665, 0.2045], ["Fe", "4a", 0.1939, 0.8404, 0.1932], ["Fe", "4a", 0.1985, 0.1523, 0.4177], ["O", "4a", 0.0143, 0.0131, 0.5705], ["O", "4a", 0.0232, 0.6734, 0.0741], ["O", "4a", 0.0311, 0.3313, 0.0655], ["O", "4a", 0.1491, 0.8319, 0.8303], ["O", "4a", 0.1499, 0.5024, 0.8011], ["O", "4a", 0.152, 0.1616, 0.8045]], "relaxed_in": "r²SCAN+U (U = 2.5 eV on Fe)", "starting_structure": "a measured one from the Crystallography Open Database"}, "values": {"has_imaginary_modes": false, "highest_frequency_cm-1": 738, "optical_frequencies_at_gamma_cm-1": [82, 94, 104, 108, 114, 123, 126, 128, 134, 145, 146, 149, 157, 157, 158, 170, 172, 173, 175, 181, 182, 198, 200, 201, 212, 217, 220, 230, 232, 234, 234, 237, 237, 243, 249, 251, 256, 261, 267, 268, 273, 276, 278, 284, 285, 291, 296, 297, 300, 304, 310, 316, 319, 322, 323, 323, 331, 332, 342, 344, 351, 355, 364, 368, 369, 376, 376, 377, 380, 382, 400, 401, 407, 411, 419, 420, 421, 422, 423, 443, 445, 459, 463, 477, 482, 484, 499, 504, 505, 507, 521, 538, 555, 555, 564, 571, 576, 577, 587, 589, 599, 604, 621, 624, 631, 632, 633, 648, 660, 667, 670, 676, 676, 678, 684, 699, 736], "frequencies_at_zone_boundary_cm-1": {"q = (0, 0, 1/2)": [53, 53, 61, 61, 110, 110, 119, 119, 124, 124, 129, 129, 135, 135, 149, 149, 159, 159, 167, 167, 170, 170, 186, 186, 188, 188, 209, 209, 218, 218, 222, 222, 239, 239, 241, 241, 251, 251, 260, 260, 271, 271, 276, 276, 278, 278, 282, 282, 291, 291, 299, 299, 304, 304, 313, 313, 327, 327, 328, 328, 337, 337, 351, 351, 354, 354, 372, 372, 374, 374, 385, 385, 390, 390, 408, 408, 415, 415, 416, 416, 423, 423, 451, 451, 463, 463, 481, 481, 499, 499, 504, 504, 536, 536, 554, 554, 556, 556, 575, 575, 590, 590, 597, 597, 615, 615, 622, 622, 647, 647, 650, 650, 670, 670, 678, 678, 686, 686, 735, 735], "q = (0, 1/2, 0)": [66, 66, 78, 78, 102, 102, 118, 118, 124, 124, 133, 133, 135, 135, 150, 150, 161, 161, 164, 164, 174, 174, 191, 191, 192, 192, 208, 208, 214, 214, 224, 224, 233, 233, 242, 242, 249, 249, 253, 253, 263, 263, 273, 273, 279, 279, 285, 285, 292, 292, 304, 304, 306, 306, 323, 323, 327, 327, 335, 335, 339, 339, 351, 351, 358, 358, 362, 362, 382, 382, 384, 384, 395, 395, 401, 401, 412, 412, 419, 419, 437, 437, 454, 454, 472, 472, 477, 477, 492, 492, 509, 509, 533, 533, 550, 550, 557, 557, 574, 574, 586, 586, 600, 600, 617, 617, 623, 623, 632, 632, 655, 655, 669, 669, 676, 676, 694, 694, 731, 731], "q = (0, 1/2, 1/2)": [71, 71, 84, 84, 92, 92, 98, 98, 126, 126, 143, 143, 144, 144, 159, 159, 171, 171, 172, 172, 175, 175, 185, 185, 189, 189, 196, 196, 206, 206, 220, 220, 227, 227, 234, 234, 250, 250, 256, 256, 266, 266, 271, 271, 282, 282, 289, 289, 293, 293, 300, 300, 309, 309, 323, 323, 325, 325, 334, 334, 342, 342, 351, 351, 354, 354, 370, 370, 378, 378, 382, 382, 394, 394, 403, 403, 412, 412, 418, 418, 429, 429, 444, 444, 471, 471, 477, 477, 491, 491, 515, 515, 541, 541, 555, 555, 566, 566, 575, 575, 586, 586, 589, 589, 612, 612, 621, 621, 632, 632, 655, 655, 673, 673, 680, 680, 690, 690, 731, 731], "q = (1/2, 0, 0)": [98, 98, 114, 114, 119, 119, 124, 124, 130, 130, 135, 135, 147, 147, 150, 150, 157, 157, 160, 160, 167, 167, 170, 170, 175, 175, 187, 187, 203, 203, 214, 214, 230, 230, 234, 234, 243, 243, 253, 253, 259, 259, 274, 274, 282, 282, 288, 288, 303, 303, 306, 306, 314, 314, 316, 316, 322, 322, 324, 324, 344, 344, 345, 345, 355, 355, 365, 365, 371, 371, 384, 384, 391, 391, 407, 407, 414, 414, 435, 435, 443, 443, 455, 455, 465, 465, 478, 478, 488, 488, 489, 489, 527, 527, 543, 543, 567, 567, 573, 573, 579, 579, 588, 588, 629, 629, 644, 644, 654, 654, 663, 663, 673, 673, 680, 680, 692, 692, 700, 700], "q = (1/2, 1/2, 0)": [103, 103, 109, 109, 121, 121, 124, 124, 133, 133, 139, 139, 146, 146, 153, 153, 158, 158, 160, 160, 162, 162, 174, 174, 181, 181, 184, 184, 218, 218, 219, 219, 230, 230, 236, 236, 249, 249, 251, 251, 263, 263, 269, 269, 274, 274, 276, 276, 291, 291, 299, 299, 306, 306, 320, 320, 333, 333, 334, 334, 339, 339, 347, 347, 354, 354, 363, 363, 372, 372, 387, 387, 391, 391, 409, 409, 421, 421, 427, 427, 445, 445, 452, 452, 470, 470, 474, 474, 487, 487, 491, 491, 532, 532, 538, 538, 565, 565, 572, 572, 582, 582, 588, 588, 624, 624, 639, 639, 660, 660, 663, 663, 677, 677, 682, 682, 694, 694, 694, 694], "q = (1/2, 1/2, 1/2)": [103, 103, 112, 112, 118, 118, 124, 124, 136, 136, 140, 140, 145, 145, 145, 145, 156, 156, 160, 160, 168, 168, 168, 168, 180, 180, 196, 196, 220, 220, 222, 222, 235, 235, 237, 237, 240, 240, 245, 245, 252, 252, 263, 263, 276, 276, 280, 280, 299, 299, 304, 304, 315, 315, 316, 316, 323, 323, 334, 334, 343, 343, 348, 348, 354, 354, 360, 360, 380, 380, 382, 382, 397, 397, 400, 400, 417, 417, 433, 433, 444, 444, 451, 451, 470, 470, 483, 483, 484, 484, 487, 487, 531, 531, 541, 541, 566, 566, 567, 567, 587, 587, 592, 592, 624, 624, 627, 627, 658, 658, 665, 665, 681, 681, 685, 685, 692, 692, 693, 693], "q = (1/2, 0, 1/2)": [106, 106, 106, 106, 121, 121, 121, 121, 130, 130, 130, 130, 147, 147, 147, 147, 160, 160, 160, 160, 169, 169, 169, 169, 181, 181, 181, 181, 218, 218, 218, 218, 233, 233, 233, 233, 240, 240, 240, 240, 266, 266, 266, 266, 284, 284, 284, 284, 306, 306, 306, 306, 315, 315, 315, 315, 331, 331, 331, 331, 341, 341, 341, 341, 358, 358, 358, 358, 378, 378, 378, 378, 398, 398, 398, 398, 422, 422, 422, 422, 450, 450, 450, 450, 475, 475, 475, 475, 485, 485, 485, 485, 537, 537, 537, 537, 568, 568, 568, 568, 587, 587, 587, 587, 632, 632, 632, 632, 656, 656, 656, 656, 682, 682, 682, 682, 694, 694, 694, 694]}, "dispersion_cm-1": {"(ζ, 0, 0)": {"ζ = 0": [0, 0, 0, 82, 94, 104, 114, 118, 123, 126, 128, 134, 145, 146, 149, 157, 157, "…", 678, 681, 684, 699, 736], "ζ = 1/4*": [55, 63, 102, 109, 112, 116, 122, 123, 126, 128, 130, 132, 140, 140, 141, "…", 678, 680, 689, 698, 723], "ζ = 1/2": [98, 98, 114, 114, 119, 119, 124, 124, 130, 130, 135, 135, 147, 147, 150, 150, 157, 157, 160, 160, 167, 167, 170, 170, 175, 175, 187, 187, 203, 203, "…", 663, 663, 673, 673, 680, 680, 692, 692, 700, 700]}, "(0, ζ, 0)": {"ζ = 0": [0, 0, 0, 82, 94, 107, 108, 114, 123, 126, 128, 134, 145, 149, 149, 157, 157, "…", 678, 684, 699, 710, 736], "ζ = 1/4*": [35, 38, 67, 87, 98, 106, 107, 113, 118, 124, 124, 128, 138, 150, 153, "…", 678, 689, 697, 718, 736], "ζ = 1/2": [66, 66, 78, 78, 102, 102, 117, 117, 124, 124, 133, 133, 135, 135, 150, 150, 161, 161, 164, 164, 174, 174, 191, 191, 192, 192, 208, 208, 214, 214, "…", 655, 655, 669, 669, 675, 675, 694, 694, 731, 731]}, "(0, 0, ζ)": {"ζ = 0": [0, 0, 0, 83, 94, 104, 108, 114, 123, 128, 130, 134, 145, 146, 149, 157, 157, "…", 676, 684, 691, 719, 736], "ζ = 1/4*": [28, 32, 63, 75, 83, 109, 110, 119, 121, 128, 129, 133, 141, 143, 145, "…", 680, 682, 690, 725, 738], "ζ = 1/2": [53, 53, 61, 61, 110, 110, 119, 119, 124, 124, 129, 129, 135, 135, 149, 149, 159, 159, 167, 167, 170, 170, 186, 186, 188, 188, 209, 209, 218, 218, "…", 650, 650, 671, 671, 678, 678, 686, 686, 735, 735]}}, "density_of_states": {"bin_width_cm-1": 40, "percent_of_modes": [0, 1, 5, 9, 8, 7, 8, 8, 9, 7, 6, 5, 4, 3, 6, 4, 6, 3, 1]}, "mean_frequency_cm-1": 362, "mean_frequency_by_element_cm-1": {"Fe": 252, "O": 436}, "debye_temperature_of_the_mean_frequency_K": 695, "widest_gap_cm-1": 0, "zero_point_energy_meV_per_atom": 67.4, "vibrational_free_energy_meV_per_atom": {"50 K": 67, "100 K": 66, "200 K": 59, "298 K": 44, "600 K": -38, "1000 K": -202}, "vibrational_entropy_J_per_K_mol_atoms": {"50 K": 0.7, "100 K": 3.6, "200 K": 11.2, "298 K": 18.0, "600 K": 32.9, "1000 K": 45.1}, "isochoric_heat_capacity_J_per_K_mol_atoms": {"50 K": 2.0, "100 K": 7.0, "200 K": 14.9, "298 K": 19.0, "600 K": 23.1, "1000 K": 24.3}, "isochoric_specific_heat_at_298_K_J_per_g_K": 0.596, "mean_on_site_force_constant_N_per_m": {"Fe": 266, "O": 205}, "rms_displacement_along_one_axis_at_298_K_Å": {"Fe": 0.069, "O": 0.079}, "rms_displacement_along_one_axis_at_0_K_Å": {"Fe": 0.039, "O": 0.055}, "rms_displacement_by_axis_at_298_K_Å": {"Fe": {"a": 0.067, "b": 0.071, "c": 0.069}, "O": {"a": 0.077, "b": 0.081, "c": 0.081}}}, "measured": ["Measured on Fe2O3 (R-3c): Debye temperature 660 K (calorimetric, near 0 K, from T^3 law).", "Measured on Fe2O3 (hematite, R-3c): Debye temperature 660 K (from elastic constants).", "Measured on Fe2O3 (haematite, R-3c): heat capacity 103.85 J/(mol K) (298 K).", "Measured on Fe2O3 (α, R-3c): heat capacity 103.8 J/(mol K), or 20.76 J/(K·mol of atoms) (298 K).", "Measured on Fe2O3 (corundum-type alpha, R-3c): highest zone-centre phonon 610 cm⁻¹ (powder, Raman spectroscopy).", "Measured on Fe2O3 (corundum-type alpha, R-3c): highest zone-centre phonon 614 cm⁻¹ (powder, Raman).", "Measured on Fe2O3 (α, R-3c): standard entropy 87.4 J/(mol K) (298 K).", "Measured on Fe2O3 (hematite, R-3c): standard entropy 90 J/(mol K) (298 K)."], "ground_state": {"method": "r²SCAN+U", "program": "dft", "energy_above_hull_meV_per_atom": 34, "magnetic_order": "ferrimagnetic"}, "notes_on_the_results": {"notes": ["The optical frequencies at Γ are without the shift of the longitudinal modes, which takes none above the highest.", "The zone's boundary is listed only where a wave doubles the cell. The softest mode there has 71% of its kinetic energy on Fe and 29% on O, and moves the atoms mostly along a.", "The spectrum has no gap wider than 6 cm⁻¹.", "The remaining notes are on the crystal's structure and ground state.", "The crystal lies 34 meV per atom above another structure of this formula, a measured one (COD 2101167) in space group R-3c.", "A non-collinear magnetic order, of which none was calculated, is likely to be lower."]}, "run_times": {"this_property": ["r²SCAN+U single point, 271 runs (spin-polarised): from 49 s (40 atoms, 64 k-points) to 4.3 min (80 atoms, 32 k-points) on 16 vCPUs, summing to 10 h.", "PBEsol+U single point (40 atoms, 24 k-points, spin-polarised): 42 s on 4 vCPUs (AMD EPYC).", "PBEsol+U single point (40 atoms, 90 k-points, spin-polarised): 47 s on 16 vCPUs (AMD EPYC).", "PBEsol+U relaxation (40 atoms, 24 k-points, spin-polarised, 5 steps): 36 s on 16 vCPUs (AMD EPYC).", "PBEsol+U single point with band energies, 2 runs (40 atoms, 90 k-points, spin-polarised): 64 s (bands at 37 k-points) and 69 s (bands at 26 k-points) on 16 vCPUs (AMD EPYC).", "PBEsol+U DFPT permittivity and Born charges with their ground state (40 atoms, 54 k-points, further k-points of its own for the field's response, spin-polarised): 97 s on 16 vCPUs (AMD EPYC).", "phonopy, phonon spectrum and thermal properties from given force constants (40 atoms): 8 s on 4 vCPUs (AMD EPYC).", "phonopy, phonon density of states from given force constants (40 atoms): 3 s on 4 vCPUs (AMD EPYC).", "phonopy, phonon dispersion from given force constants (40 atoms): 2 s on 4 vCPUs (AMD EPYC).", "Together these used 163 vCPU-hours."]}}